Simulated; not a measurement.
{"formula": "SrLaAuTe2S", "space_group": "Cmcm", "property": "band gap under pressure", "method": {"name": "r²SCAN+rVV10, from cells of slightly less and more volume with the shape and atoms relaxed, at 0 K", "program": "dft", "known_error": "In our tests of r²SCAN on nine mostly stiff crystals without moments, the gap's dE/d ln V was on average 1.0 eV from the measured one and its dE/dP 7 meV per GPa, though a soft crystal's error per GPa can be many times that."}, "notes": ["The slopes leave out spin–orbit coupling, which can change them.", "The remaining notes are on the crystal's structure and ground state.", "Without spin–orbit coupling, a narrow gap in r²SCAN+rVV10 of a compound of Sb, Te, Hg or Tl can be too wide as well as too narrow.", "With spin–orbit coupling a gap in r²SCAN+rVV10 is usually too narrow, so it needn't be nearer the real one than the gap without."], "caution": "Some of these results are doubtful; see the notes after them.", "structure": {"cell": {"a": 4.384, "b": 14.563, "c": 10.844}, "sites": [["Sr", "4c", 0, 0.2769, 0.25], ["La", "4a", 0, 0, 0], ["Au", "4c", 0, 0.5228, 0.25], ["Te", "8f", 0, 0.346, 0.5662], ["S", "4c", 0, 0.923, 0.25]], "relaxed_in": "r²SCAN+rVV10", "starting_structure": "a calculated one from the Open Quantum Materials Database"}, "values": {"gap_slope_with_pressure_meV_per_GPa": -27.6, "gap_slope_with_log_volume_eV": 1.37, "least_direct_gap_slope_with_log_volume_eV": 0.36, "hydrostatic_bulk_modulus_GPa": 49.5}, "ground_state": {"method": "r²SCAN+rVV10", "program": "dft", "energy_above_hull_meV_per_atom": 98, "band_gap_eV": 1.04, "band_gap_with_spin_orbit_eV": 0.93, "magnetic_order": "none"}, "notes_on_the_results": {"notes": ["With 2% less and more volume (steps of 0.02 in ln V), and the shape and atoms relaxed, the pressure changes by +1.04 and −0.94 GPa, which is a bulk modulus of 49.5 GPa. Each 1% of volume changes a by 0.34%, b by 0.37% and c by 0.30%.", "The r²SCAN+rVV10 gap changes by −27 meV when squeezed and by +27 meV when stretched, so dE/d ln V is 1.37 eV and dE/dP is −27.6 meV per GPa.", "The least direct gap changes by −8 meV when squeezed and by +6 meV when stretched, so its dE/d ln V is 0.36 eV and its dE/dP is −7.2 meV per GPa.", "Its elastic constants didn't settle whether the structure is mechanically stable, and these results are for it with its symmetry kept.", "A slope of under 1 eV in the volume is within the method's error, so even its sign is unsure."]}, "run_times": {"this_property": ["r²SCAN+rVV10 relaxation in a fixed cell, 6 runs (12 atoms, 120 k-points): from 10 s (1 step) to 19 s (4 steps) on 16 vCPUs, summing to 93 s.", "r²SCAN+rVV10 single point with band energies, 3 runs (12 atoms, bands at 54 k-points): from 8 s (48 k-points) to 10 s (45 k-points) on 16 vCPUs (AMD EPYC), summing to 27 s.", "Together these used 32 vCPU-minutes."]}}